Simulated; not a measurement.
{"title": "PH₃(g) → PH₂* + H*, at the two atoms of one dimer (bare Ge and bare Ge) on Ge₀.₈₇₅Sn₀.₁₂₅(001)-2×1, strained to the lattice of Ge (−1.9%)", "sort": "dissociative adsorption", "process": "epitaxy on Ge₀.₈₇₅Sn₀.₁₂₅ from the vapour, or its doping, pretreatment or contamination", "equation": "PH₃(g) → PH₂* + H*", "surface": "Ge₀.₈₇₅Sn₀.₁₂₅(001)-2×1, strained to the lattice of Ge (−1.9%): rows of dimers, eight to a cell. It is clean. The site is the two atoms of one dimer (Ge and Ge), which are bare. In the equation, * marks a group on the surface.", "molecules": ["phosphine"], "series": [{"series": "dissociative adsorption, as the crystal changes (reaction: PH₃(g) → PH₂* + H*; face: (001)-2×1; cover of the other sites: none; strain: that of growth on Ge; at the two atoms of one dimer (bare Ge and bare Ge))", "what_changes": "the crystal", "here": "Ge₀.₈₇₅Sn₀.₁₂₅"}, {"series": "dissociative adsorption, as the reaction changes (crystal: Ge₀.₈₇₅Sn₀.₁₂₅; face: (001)-2×1; cover of the other sites: none; strain: that of growth on Ge; at the two atoms of one dimer (bare Ge and bare Ge))", "what_changes": "the reaction", "here": "PH₃(g) → PH₂* + H*"}], "method": {"slab": "The slab has 7 atomic layers, and was built, before its strain, at the weighted mean of the r²SCAN+rVV10 lattice constants of Ge and Sn. Its atoms are in one fixed random arrangement, apart from the site's, and other arrangements would give other values. Its lowest two layers are held, as is the underside's ending of H. The top's reconstruction and cover were chosen, and weren't tested against others. For this record DFT relaxed all but the 64 held atoms of the slab's 144 (Sn₁₃Ge₉₉H₃₂), in a periodic cell of 16.00 by 16.00 Å at 90° (2.56 nm²) that is 25 Å high.", "dft": "Plane-wave PAW DFT in our DFT code, with a cutoff of 510 eV (around which the plane waves fade out), the single k-point (0.25, 0.25), Gaussian smearing of 0.02 eV and a dipole correction. Each gas is one molecule in a box, at the same cutoff. Structures were converged on r²SCAN+rVV10's own forces, to 0.03 eV/Å unless a doubt says otherwise, by our optimiser, in which a learned potential only chooses the next point. Each energy is then a single point with a search for lower electronic states, magnetic ones included. The values in HSE06-D3(BJ), rev-vdW-DF2 and RPBE are such single points on r²SCAN+rVV10's structures, and not those methods' own minima or saddles. RPBE has no dispersion term, so can put a state that dispersion binds, as it does a large adsorbed molecule, far too high.", "search": "Paths were searched with the potential PET-MAD (PET-MAD-S 1.6, learned from r²SCAN without spin), with D3(BJ) added. From 2 choices of reacting atoms it relaxed 216 poses with the bonds half made, tried to climb from 26 of them to saddles, and drove the bonds from 20 other starts, and found 41 paths, repeats included. Some of those tries were on this slab with its other bare atoms of group IV capped by H, since the potential can let them catch the fragments. A saddle from there was only a first guess on the bare slab. 3 of the lowest paths were then tried in DFT. The record gives one that runs downhill from the gas if there is one, and otherwise the lowest, preferring those without side reactions. Each saddle has a negative curvature in DFT, and was followed down on both sides. A lower path, or another reaction altogether, may exist. Any barrier between the gas and the path's start wasn't searched for in DFT.", "zero_point_terms": "They are harmonic, from the vibrations of 10 atoms at and around the reacting bonds, with all the others held. Each is for r²SCAN+rVV10's own states, and needn't suit a method whose value is between others.", "warnings": "The optimiser's points go through the program's interface for dynamics, which can warn of a trajectory's energy whenever the search jumps to an unrelated structure. A real change of electronic state at a given structure shows against its single point, and is then listed as a doubt."}, "known_errors": ["This sort of step missed our check against measurements. Against 3 measured activation energies of hydrides' and HCl's sticking on Si(001) and Ge(001), with zero-point terms added and the lowest of our mechanisms for each, r²SCAN+rVV10 was off by 0.33 eV on average (98% of their mean size), and too low in each. On the same structures the error was 0.26 eV (77%) in HSE06-D3(BJ), 0.21 eV (62%) in rev-vdW-DF2, 0.19 eV (57%) in RPBE. An apparent activation energy of sticking is only a rough measure of the saddle's energy from the gas.", "In 94 random steps of this kind, a second search with two to four times the tries found a path more than 0.1 eV lower, or one with no barrier, in 6, where barriers averaged 1.0 eV. Six slower ones hadn't ended, and neither search can find a mechanism that wasn't among its routes.", "On our structures, mostly of non-metals, VASP's single points repeated 133 of r²SCAN+rVV10's barriers to 0.008 eV on average (1% of their mean size), and 159 reaction energies to 0.012 eV (1%). A finer k-mesh moved such values by under 0.01 eV on average (under 1%), and by 0.17 eV at most.", "Energies are electronic ones, extrapolated to no smearing, with no zero-point, thermal or entropy terms and no spin–orbit coupling. They hold for this slab and coverage, and the slab's size wasn't varied for this case."], "reacting_bonds": {"site_and_mechanism": "PH₂ goes to a surface Ge atom and H to the other", "bonds_to_form": ["P145–Ge11", "H146–Ge12"], "bonds_to_break": ["P145–H146"]}, "outcome": "One saddle was found on the path.", "values": [{"quantity": "barrier", "definition": "The energy of the saddle less that of the path's start.", "eV": {"r²SCAN+rVV10": 0.87, "HSE06-D3(BJ)": 0.99, "rev-vdW-DF2": 0.9, "RPBE": 0.9}, "agreement": "The slab's 3 methods with dispersion span 0.12 eV, or 14% of r²SCAN+rVV10's value.", "zero_point_term_to_add_eV": {"r²SCAN+rVV10": -0.11}}, {"quantity": "saddle's energy from the gas", "definition": "The energy of the saddle less that of the reactants apart. It's negative where the saddle lies below the gas's level.", "eV": {"r²SCAN+rVV10": -0.15, "HSE06-D3(BJ)": -0.12, "rev-vdW-DF2": 0.1, "RPBE": 0.51}, "agreement": "The slab's 3 methods with dispersion disagree on the sign, and span 0.25 eV, or 167% of r²SCAN+rVV10's value. RPBE, without dispersion, has the opposite sign to r²SCAN+rVV10.", "zero_point_term_to_add_eV": {"r²SCAN+rVV10": -0.02}}, {"quantity": "reverse barrier", "definition": "The energy of the saddle less that of the path's end.", "eV": {"r²SCAN+rVV10": 1.38, "HSE06-D3(BJ)": 1.44, "rev-vdW-DF2": 1.25, "RPBE": 1.32}, "agreement": "The slab's 3 methods with dispersion span 0.19 eV, or 14% of r²SCAN+rVV10's value.", "zero_point_term_to_add_eV": {"r²SCAN+rVV10": -0.06}}, {"quantity": "adsorption energy", "definition": "The energy of the path's start less that of the reactants apart. It's negative where the gas binds. In that state Ge11–P145 formed already, though none of the step's bonds has parted. Only places near the reacting sites were searched.", "eV": {"r²SCAN+rVV10": -1.03, "HSE06-D3(BJ)": -1.11, "rev-vdW-DF2": -0.8, "RPBE": -0.39}, "agreement": "The slab's 3 methods with dispersion agree on the sign, and span 0.31 eV, or 30% of r²SCAN+rVV10's value. RPBE, without dispersion, has the same sign as r²SCAN+rVV10.", "zero_point_term_to_add_eV": {"r²SCAN+rVV10": 0.09}}, {"quantity": "reaction energy", "definition": "The energy of the path's end less that of the reactants apart. It's negative where the step releases energy. The product is the minimum in which this path ends, and may not be the lowest.", "eV": {"r²SCAN+rVV10": -1.53, "HSE06-D3(BJ)": -1.56, "rev-vdW-DF2": -1.15, "RPBE": -0.81}, "agreement": "The slab's 3 methods with dispersion agree on the sign, and span 0.41 eV, or 27% of r²SCAN+rVV10's value. RPBE, without dispersion, has the same sign as r²SCAN+rVV10.", "zero_point_term_to_add_eV": {"r²SCAN+rVV10": 0.04}}], "rate_constants": {"about": "log₁₀ of rates in s⁻¹ over one saddle at one site, by harmonic transition-state theory. Each takes its method's energies, and r²SCAN+rVV10's quantum vibrations of the atoms that the zero-point terms cover, with those under 50 cm⁻¹ raised to that. The spread is that of the methods with dispersion. It isn't the whole error, since tunnelling, other paths, anharmonic motion and the other atoms' entropy are left out. None is given where a barrier is too low for the theory, or from a molecule that the method binds by under 3kT. They haven't been checked against measurements, and aren't rates of growth or etching.", "tables": [{"of": "From the gas over the saddle. It's for a free site and an ideal gas at 1 Torr, and holds while adsorbed molecules mostly desorb again. None is given where they would mostly fill the site.", "rates": [{"celsius": 300, "log10_per_second": {"r²SCAN+rVV10": 3.3, "HSE06-D3(BJ)": 3.1, "rev-vdW-DF2": 1.1, "RPBE": -2.4}, "spread_in_decades": 2.2}, {"celsius": 400, "log10_per_second": {"r²SCAN+rVV10": 3.2, "HSE06-D3(BJ)": 2.9, "rev-vdW-DF2": 1.3, "RPBE": -1.7}, "spread_in_decades": 1.9}, {"celsius": 500, "log10_per_second": {"r²SCAN+rVV10": 3.1, "HSE06-D3(BJ)": 2.9, "rev-vdW-DF2": 1.4, "RPBE": -1.2}, "spread_in_decades": 1.7}]}, {"of": "From the path's start over the saddle. The molecule can desorb instead, so this doesn't rank gases by how readily they react.", "rates": [{"celsius": 300, "log10_per_second": {"r²SCAN+rVV10": 5.4, "HSE06-D3(BJ)": 4.4, "rev-vdW-DF2": 5.2, "RPBE": 5.2}, "spread_in_decades": 1.0}, {"celsius": 400, "log10_per_second": {"r²SCAN+rVV10": 6.4, "HSE06-D3(BJ)": 5.6, "rev-vdW-DF2": 6.2, "RPBE": 6.3}, "spread_in_decades": 0.8}, {"celsius": 500, "log10_per_second": {"r²SCAN+rVV10": 7.2, "HSE06-D3(BJ)": 6.5, "rev-vdW-DF2": 7.0, "RPBE": 7.1}, "spread_in_decades": 0.7}]}, {"of": "Backwards from the path's end over the saddle.", "rates": [{"celsius": 300, "log10_per_second": {"r²SCAN+rVV10": 1.0, "HSE06-D3(BJ)": 0.5, "rev-vdW-DF2": 2.1, "RPBE": 1.6}, "spread_in_decades": 1.6}, {"celsius": 400, "log10_per_second": {"r²SCAN+rVV10": 2.7, "HSE06-D3(BJ)": 2.3, "rev-vdW-DF2": 3.7, "RPBE": 3.2}, "spread_in_decades": 1.4}, {"celsius": 500, "log10_per_second": {"r²SCAN+rVV10": 4.0, "HSE06-D3(BJ)": 3.7, "rev-vdW-DF2": 4.9, "RPBE": 4.5}, "spread_in_decades": 1.2}]}]}, "states": {"about": "All of these are r²SCAN+rVV10's, unless a key names another method. An atom's number is its place in the cell, and a bonded neighbour is any atom within about 1.3 times the sum of the covalent radii, which at a saddle can be a mere contact. Energies count from the surface before the step, with any arriving gas far away. An imaginary wavenumber is from DFT's curvature along a direction that the optimiser's model gave, so its size is a lower limit. Stiff vibrations are the harmonic ones above 1300 cm⁻¹, of the atoms around the reacting bonds alone. Bader's charges are left out where their basins were doubtful, and on a slab with covalent bonds between like atoms, where their signs can mislead. Löwdin's are on another scale, and are too positive by the electrons that their orbitals miss, as their mean shows. A slab's gap and edges are those of the whole thin slab at its k-points, surface states and underside included, so they aren't the material's own. Those points omit Γ, so they can overstate even the slab's gap, and serve only to compare states. Where a molecule has no bound empty level, its LUMO is a state of its box. The dipole is the whole cell's, and is positive where its positive end is on top.", "in_order": [{"state": "the surface before the step", "is": "a minimum", "bonded_neighbours_Å": {"Ge11": "Ge27 2.41, Ge12 2.51, Sn23 2.60", "Ge12": "Ge11 2.51, Ge24 2.52, Ge28 2.54"}, "loewdin_charges_e": {"Ge11": 0.14, "Ge12": -0.07, "mean of all atoms": 0.03}, "gap_eV": {"r²SCAN+rVV10": 0.67, "HSE06-D3(BJ)": 1.02}, "band_edges_from_the_vacuum_eV": {"r²SCAN+rVV10": {"highest_filled": -5.02, "lowest_empty": -4.35}, "HSE06-D3(BJ)": {"highest_filled": -5.11, "lowest_empty": -4.09}}, "dipole_e_Å": 0.01}, {"state": "the arriving gas", "is": "a molecule of PH₃", "lengths_Å": {"P145–H146": 1.42}, "stiff_vibrations_per_cm": [2395, 2403, 2405], "bonded_neighbours_Å": {"P145": "H146 1.42, H147 1.42, H148 1.42", "H146": "P145 1.42"}, "loewdin_charges_e": {"P145": 0.06, "H146": 0.04, "mean of all atoms": 0.05}, "homo_lumo_gap_eV": {"r²SCAN+rVV10": 6.77, "HSE06-D3(BJ)": 6.92}}, {"state": "the path's start", "is": "a minimum", "energy_eV": -1.03, "lengths_Å": {"P145–Ge11": 2.38, "H146–Ge12": 4.34, "P145–H146": 1.41}, "stiff_vibrations_per_cm": [2415, 2440, 2449], "bonded_neighbours_Å": {"Ge11": "P145 2.38, Ge27 2.44, Ge12 2.57, Sn23 2.64", "Ge12": "Ge24 2.54, Ge28 2.55, Ge11 2.57", "P145": "H146 1.41, H147 1.41, H148 1.41, Ge11 2.38", "H146": "P145 1.41"}, "loewdin_charges_e": {"Ge11": -0.03, "Ge12": -0.1, "P145": 0.45, "H146": 0.07, "mean of all atoms": 0.03}, "gap_eV": {"r²SCAN+rVV10": 0.65, "HSE06-D3(BJ)": 1.0}, "dipole_e_Å": 0.49}, {"state": "the saddle", "is": "a saddle", "energy_eV": -0.15, "lengths_Å": {"P145–Ge11": 2.35, "H146–Ge12": 1.94, "P145–H146": 1.64}, "angles_deg": {"H146–P145–Ge11": 86, "P145–H146–Ge12": 119}, "imaginary_wavenumber_per_cm": 893, "stiff_vibrations_per_cm": [2303, 2445], "bonded_neighbours_Å": {"Ge11": "P145 2.35, Ge27 2.42, Ge12 2.53, Sn23 2.61", "Ge12": "H146 1.94, Ge24 2.48, Ge28 2.49, Ge11 2.53", "P145": "H147 1.41, H148 1.43, H146 1.64, Ge11 2.35", "H146": "P145 1.64, Ge12 1.94"}, "loewdin_charges_e": {"Ge11": -0.03, "Ge12": -0.08, "P145": 0.24, "H146": 0.06, "mean of all atoms": 0.03}, "gap_eV": {"r²SCAN+rVV10": 0.66, "HSE06-D3(BJ)": 1.01}, "dipole_e_Å": 0.31}, {"state": "the path's end", "is": "a minimum", "energy_eV": -1.53, "lengths_Å": {"P145–Ge11": 2.34, "H146–Ge12": 1.54, "P145–H146": 3.81}, "stiff_vibrations_per_cm": [2051, 2355, 2366], "bonded_neighbours_Å": {"Ge11": "P145 2.34, Ge27 2.43, Ge12 2.49, Sn23 2.62", "Ge12": "H146 1.54, Ge24 2.45, Ge28 2.47, Ge11 2.49", "P145": "H148 1.42, H147 1.42, Ge11 2.34", "H146": "Ge12 1.54"}, "loewdin_charges_e": {"Ge11": 0.03, "Ge12": 0.11, "P145": 0.01, "H146": -0.02, "mean of all atoms": 0.03}, "gap_eV": {"r²SCAN+rVV10": 0.67, "HSE06-D3(BJ)": 1.02}, "dipole_e_Å": 0.0}]}, "structures": {"about": "Positions in Å of the reacting groups and the atoms that hold them, with the vacuum along +z. The slab is periodic in its plane, so two bonded atoms may be printed a cell apart. The minima and saddles are r²SCAN+rVV10's.", "the path's start": "Ge11 9.00 8.23 15.62; Ge12 11.49 8.13 16.27; Sn23 8.04 5.98 14.63; Ge24 11.86 6.14 14.74; Ge27 8.29 10.25 14.46; Ge28 11.98 9.93 14.54; P145 7.77 8.45 17.65; H146 8.06 9.48 18.56; H147 7.77 7.33 18.51; H148 6.38 8.64 17.46", "the saddle": "Ge11 8.85 8.24 15.66; Ge12 11.36 8.10 15.98; Sn23 8.03 5.95 14.69; Ge24 11.89 6.04 14.70; Ge27 8.27 10.28 14.50; Ge28 12.00 9.99 14.50; P145 9.05 8.54 17.98; H146 10.67 8.62 17.72; H147 9.02 7.24 18.51; H148 8.03 9.15 18.77", "the path's end": "Ge11 8.78 8.25 15.86; Ge12 11.27 8.11 15.79; Sn23 8.06 6.03 14.67; Ge24 11.87 6.01 14.66; Ge27 8.30 10.22 14.52; Ge28 11.99 10.05 14.46; P145 8.22 8.61 18.10; H146 11.90 8.18 17.20; H147 8.36 7.23 18.44; H148 6.82 8.48 17.87"}, "run_times": ["relaxations with the learned potential PET-MAD and D3(BJ) (144 atoms): 93 s on 8 vCPUs (AMD EPYC).", "r²SCAN+rVV10 relaxation in our DFT code, with the learned potential PET-MAD choosing the steps, 6 runs (144 to 148 atoms): 106 to 303 s each on 16 vCPUs (AMD EPYC).", "r²SCAN+rVV10 single point in our DFT code, with a search for lower electronic states, 9 runs (144 to 148 atoms): 205 to 348 s each on 16 vCPUs (AMD EPYC).", "search for the step's paths with the learned potential PET-MAD and D3(BJ), 2 runs (148 to 162 atoms): 3,654 to 4,884 s each on 16 vCPUs (AMD EPYC).", "r²SCAN+rVV10 relaxation of a molecule in our DFT code, with the learned potential PET-MAD choosing the steps, 2 runs (4 atoms): 12 to 22 s each on 8 vCPUs (AMD EPYC).", "r²SCAN+rVV10 single point of a molecule in our DFT code, with a search for lower electronic states (4 atoms): 16 s on 8 vCPUs (AMD EPYC).", "r²SCAN+rVV10 search for saddles and their ends in our DFT code, with the learned potential PET-MAD choosing the steps (148 atoms): 2,310 s on 16 vCPUs (AMD EPYC).", "rev-vdW-DF2 single point of a molecule in our DFT code, with a search for lower electronic states (4 atoms): 9 s on 8 vCPUs (AMD EPYC).", "RPBE single point of a molecule in our DFT code, with a search for lower electronic states (4 atoms): 6 s on 8 vCPUs (AMD EPYC).", "HSE06-D3(BJ) single point of a molecule in our DFT code, with a search for lower electronic states (4 atoms): 10 s on 8 vCPUs (AMD EPYC).", "rev-vdW-DF2 single point in our DFT code, with a search for lower electronic states (144 atoms): 269 s on 16 vCPUs (AMD EPYC).", "RPBE single point in our DFT code, with a search for lower electronic states (144 atoms): 300 s on 16 vCPUs (Intel Xeon).", "HSE06-D3(BJ) single point in our DFT code, with a search for lower electronic states (144 atoms): 34 s on one H200.", "rev-vdW-DF2 single points on 3 structures in our DFT code, with a search for lower electronic states (148 atoms): 802 s on 16 vCPUs (AMD EPYC).", "RPBE single points on 3 structures in our DFT code, with a search for lower electronic states (148 atoms): 487 s on 16 vCPUs (AMD EPYC).", "HSE06-D3(BJ) single points on 3 structures in our DFT code, with a search for lower electronic states (148 atoms): 103 s on one H200.", "r²SCAN+rVV10 force constants by finite differences in our DFT code, 4 runs (144 to 148 atoms): 788 to 1,808 s each on 16 vCPUs (AMD EPYC).", "r²SCAN+rVV10 force constants by finite differences in our DFT code (4 atoms): 36 s on 8 vCPUs (AMD EPYC)."]}